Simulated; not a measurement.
{"formula": "PuRuB2", "space_group": "Pnma", "property": "Bader charges", "method": {"name": "r²SCAN, with Bader's analysis of the density", "program": "our DFT code", "known_error": "In our tests on over 100 crystals, our DFT code's and VASP's mean charges of an element differed by 0.01 e in the median, and by about 0.3 e at most, in perchlorates, where our DFT code's match a calculation with all the electrons."}, "notes": ["A Bader charge is not an oxidation state: in a salt it's usually smaller, and in an alloy it also counts how the atoms share the space.", "Our own script averages the atoms' charges, and gives any maximum of the density on a bond between two like atoms of a non-metal or metalloid to those atoms.", "Electrons between the atoms, as in an electride, count as an atom's unless the density has a maximum there.", "The values leave out spin–orbit coupling.", "The remaining notes are on the crystal's structure and ground state.", "A partly filled 5f shell has several states in r²SCAN, and a calculation can end in one that is up to 0.1 eV per atom above the lowest, with another gap and another ranking of the magnetic orders. In our tests, r²SCAN's volumes for metals with moments on plutonium ran from 6% too small to 10% too large.", "The ground state's moments on plutonium are the spins alone, without the orbital moments that spin–orbit coupling brings. The real moments on plutonium, and their order, may be quite different, and in many such metals they vanish.", "DFT can miss strong correlation in the 5f bands of plutonium, so the real states at the Fermi level may be quite different.", "r²SCAN can give a metal moments that are too large, or that the real one lacks, and can choose the wrong order."], "structure": {"cell": {"a": 5.786, "b": 5.368, "c": 6.436}, "sites": [["Pu", "4c", 0.0021, 0.25, 0.1567], ["Ru", "4c", 0.3075, 0.25, 0.815], ["B", "8d", 0.1263, 0.0885, 0.5365]], "relaxed_in": "r²SCAN", "starting_structure": "a calculated one from the Materials Project"}, "values": {"mean_charges_e": {"Pu": 1.35, "Ru": -0.28, "B": -0.53}, "mean_basin_volumes_Å3": {"Pu": 17.4, "Ru": 15.6, "B": 8.5}}, "ground_state": {"method": "r²SCAN", "program": "our DFT code", "energy_above_hull_meV_per_atom": 0, "magnetic_order": "ferromagnetic"}, "run_times": {"this_property": ["Our DFT code, r²SCAN single point with Bader charges (16 atoms, 512 k-points, spin-polarised): 2.9 min on 16 vCPUs (AMD EPYC)."]}}